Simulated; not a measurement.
{"formula": "GdAgSe2", "space_group": "I4_1md", "property": "surface energy and band edges", "of": {"face": "(1 0 0)", "termination": "GdAgSe2, with GdAgSe2 at 2.85 Å beneath it as cut"}, "method": {"name": "r²SCAN+rVV10 on a slab, with HSE06 for the band edges that are marked so", "program": "dft", "known_error": "Magnets with a gap are untested, and on ten faces of other crystals ionisation energies were on average 0.8 eV too low in r²SCAN and 0.4 eV off in HSE06, and up to 1.7 and 1.1 too low."}, "notes": ["The slab was started in the crystal's magnetic order, and no other was tried at the face.", "The band edges are the crystal's own, and leave out the face's states in the gap.", "The moments are sizes, for each element's outermost atoms, however deep those lie. Each is within a sphere whose radius is about 0.4 of its atom's shortest bond, so a change in that bond at the face changes the value by that alone.", "The cut breaks 5.8 Ag–Se (2.86 to 2.89 Å) and 5.8 Gd–Se (2.85 Å) bonds per nm², for the two new faces together.", "The slab's atoms weren't shaken in DFT, so any distortion that orders the orbitals at the face may have been missed. In our tests with a U on six faces whose ions have a choice of orbitals, shaking lowered two surface energies, by 12 and 23%.", "The slab is bare and stoichiometric. A learned potential (PET-OMat, with Tb for Gd) chose its cut and starting positions, from which r²SCAN+rVV10 relaxed it, with its middle held. A reconstruction may have been missed.", "The remaining notes are on the crystal's structure and ground state.", "r²SCAN+rVV10 can choose the wrong magnetic order, or give one to a crystal that really has none."], "caution": "Some of these results are doubtful; see the notes after them.", "structure": {"cell": {"a": 5.7, "c": 12.107}, "sites": [["Ag", "4a", 0, 0, 0], ["Gd", "4a", 0, 0, 0.4749], ["Se", "4a", 0, 0, 0.2359], ["Se", "4a", 0, 0, 0.712]], "relaxed_in": "r²SCAN+rVV10", "starting_structure": "a calculated one from the Materials Project", "slab": {"atoms": 96, "thickness_A": 17.1, "surface_cell": {"a": 11.4, "b": 12.11, "gamma": 90.0}}}, "values": {"surface_energy_J_per_m2": null, "ionisation_energy_eV": 4.18, "electron_affinity_eV": 3.19, "ionisation_energy_hse06_eV": 4.43, "electron_affinity_hse06_eV": 2.98, "gap_at_face_eV": 0.79, "empty_surface_states_below_conduction_bottom_eV": 0.2, "tensile_surface_stress_averaged_over_directions_N_per_m": 1.1, "outer_atoms_move_out_from_slab_middle_A": {"Ag": {"least": -0.58, "greatest": -0.34}, "Gd": -0.09, "Se": {"least": 0.05, "greatest": 0.43}}, "moment_within_spheres_of_topmost_atoms_μB": {"Gd": 6.97}, "their_moment_within_spheres_in_the_crystal_μB": {"Gd": 6.97}}, "ground_state": {"method": "r²SCAN+rVV10", "program": "dft", "energy_above_hull_meV_per_atom": 38, "magnetic_order": "antiferromagnetic"}, "notes_on_the_results": {"notes": ["Relaxed in a learned potential, the crystal would itself distort in this face's cell. That may have lowered the surface energy by up to 0.08 J/m², so it isn't given as a value. The slab's free planes may have distorted too, so its other values are less sure.", "Relaxing forms new Ag–Ag bonds of 3.08 Å.", "The surface stress isn't converged with thickness: a thinner slab gives 0.5 N/m.", "The remaining notes are on the crystal's structure and ground state.", "The crystal lies 38 meV per atom above another structure of this formula, one from Alexandria in space group P-42_1m.", "At its size, the gap in r²SCAN+rVV10 is typically 20 to 40% too narrow, by our tests, and can be under half the real one."]}, "run_times": {"this_property": ["The learned potential PET-OMat, first guess at the structure, which DFT may not use (16 atoms): 7 s on 4 vCPUs (AMD EPYC).", "The learned potential PET-OMat, screening and relaxations of candidate slabs, 5 runs (at most 96 atoms): from 29 s (1 face) to 8.3 min (12 faces) on 16 vCPUs (AMD EPYC), summing to 15 min.", "r²SCAN+rVV10 single point, 15 runs (spin-polarised): from 12 s (16 atoms, 96 k-points) to 15 min (96 atoms, 9 k-points, cell with vacuum) on 16 vCPUs, summing to 66 min.", "r²SCAN+rVV10 single point, 2 runs (96 atoms, 25 k-points, spin-polarised, cell with vacuum): 9.6 to 22 min each on 32 vCPUs (Intel Xeon).", "r²SCAN+rVV10 relaxation in a fixed cell, 4 runs (spin-polarised, cell with vacuum): from 4.8 min (48 atoms, 16 k-points, 10 steps) to 18 min (96 atoms, 4 k-points, 9 steps) on 16 vCPUs, summing to 34 min.", "r²SCAN+rVV10 single point with band energies, 4 runs (spin-polarised): from 18 s (16 atoms, 3×3×3 k-mesh, bands at 1 k-point) to 36 min (96 atoms, 9 k-points, bands at 14 k-points, cell with vacuum) on 16 vCPUs (Intel Xeon), summing to 43 min.", "HSE06 single point with band energies (16 atoms, 3×3×3 k-mesh, bands at 2 k-points, spin-polarised): 2.4 min on 16 vCPUs (Intel Xeon).", "PBEsol+U single point (16 atoms, 8 k-points, spin-polarised): 11 s on 4 vCPUs (AMD EPYC).", "HSE06 single point (16 atoms, 3×3×3 k-mesh, spin-polarised): 6.1 min on 16 vCPUs (AMD EPYC).", "HSE06 single point (64 atoms, 4 k-points, spin-polarised, cell with vacuum): 7.3 min on 16 vCPUs (AMD EPYC).", "Together these used 63 vCPU-hours.", "These runs were for 5 cuts of its faces together."]}}